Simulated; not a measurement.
{"formula": "Ce6Pd13Cd4", "space_group": "Im-3m", "property": "orbital make-up of the electronic states", "method": {"name": "r²SCAN, with Löwdin's projections of the states", "program": "our DFT code", "known_error": "In our tests on 61 crystals, our DFT code and VASP agreed within 0.05 eV on a centre and 1 point on a share nine times in ten, but another choice of orbitals often changes a share by 10 to 60% of itself, and typically moves a centre by 0.1 eV, or by 0.3 for an early metal's d and 0.7 for a metal's p."}, "notes": ["Our DFT code projects the states on free atoms' orbitals, made orthogonal by Löwdin's method, and our own script averages over energy, so counts and shares are approximate.", "A shell's centre is the mean energy of the middle 80% of its filled states, over all its element's atoms, and its marks are the means around their 10% and 90% points. Its count includes its share of the bonds, so a formally empty shell has one too.", "In our tests against measurement (in arXiv:1505.05245 and arXiv:2007.11150), r²SCAN put the d states of Zn and Cd 1.6 to 3.2 eV too high.", "Energies are from the Fermi level, and states are counted down to −12 eV, or −17 for Ce 5d and Cd 4d. A shell may have gaps between its marks, so its centre is a mean and needn't be a level. Weight in a distant band can pull a mark far out, and the centre too.", "Densities of states are of both spins, and are converged to about 5%, except beside narrow peaks and in dips. Those at the Fermi level are averaged over about 0.1 eV, so beside a steep edge they take in its tail.", "The rest of the states lies in shells that aren't named, such as most elements' outer s, or in no orbital, as between the atoms. Most metals' empty p shells aren't projected on, so their neighbours' counts and shares take in part of that weight.", "The d shell of Ce is wide enough to take in part of the neighbours' states, so its weight in the filled states and at the Fermi level can be too high.", "These states are calculated without spin–orbit coupling, which would split Ce 4f.", "The remaining notes are on the crystal's structure and ground state.", "r²SCAN leaves the 4f electron of trivalent Ce at the Fermi level, which can make an insulator a metal. A partly filled 4f shell has several states in r²SCAN, and a calculation can end in one that is up to 0.1 eV per atom above the lowest.", "r²SCAN can give a metal moments that are too large, or that the real one lacks, and can choose the wrong order."], "caution": "The crystal's structure or ground state is in some doubt; see the notes after the results.", "values": {"filled_shells": {"Ce 5d": {"electrons_per_atom": 2.2, "centre_eV": -2.61, "lower_mark_eV": -4.8, "upper_mark_eV": -0.4}, "Ce 4f": {"electrons_per_atom": 1.2, "centre_eV": -0.43, "lower_mark_eV": -2.7, "upper_mark_eV": -0.1}, "Pd 4d": {"electrons_per_atom": 9.3, "centre_eV": -3.18, "lower_mark_eV": -4.4, "upper_mark_eV": -1.8}, "Cd 4d": {"electrons_per_atom": 9.9, "centre_eV": -9.16, "lower_mark_eV": -9.2, "upper_mark_eV": -9.1}}, "states_at_the_fermi_level_per_eV_per_atom": 0.41, "mean_states_per_eV_per_atom_in_ranges_from_the_fermi_level": {"−1.5 to 0 eV": 0.58, "−0.3 to 0 eV": 0.99, "0 to 0.3 eV": 0.37, "0 to 1.5 eV": 1.46}, "shares_at_the_fermi_level_percent": {"Ce 4f": 36, "Ce 5d": 30, "Pd 4d": 11, "the rest": 23}, "states_at_the_fermi_level_per_eV_per_atom_of_its_element": {"Ce 5d": 0.47, "Ce 4f": 0.57, "Pd 4d": 0.077, "Cd 4d": 0.005}}, "structure": {"cell": {"a": 9.825}, "sites": [["Ce", "12e", 0.3035, 0, 0], ["Pd", "2a", 0, 0, 0], ["Pd", "24h", 0, 0.3425, 0.3425], ["Cd", "8c", 0.25, 0.25, 0.25]], "relaxed_in": "r²SCAN", "starting_structure": "a calculated one from the Materials Project"}, "ground_state": {"method": "r²SCAN", "program": "our DFT code", "energy_above_hull_meV_per_atom": 2, "magnetic_order": "antiferromagnetic", "kind_of_order_is_decided_in_this_method": false}, "notes_on_the_results": {"notes": ["Within 1.5 eV of the Fermi level the density of states, per eV and atom and averaged over about 0.1 eV, is highest (4.28) at the upper end of that range. Within 1.5 eV of the Fermi level it is lowest (0.25) at −0.60 eV.", "The remaining notes are on the crystal's structure and ground state.", "The magnetic order is undecided, since the lowest states are too close to rank with confidence.", "In its magnetic order, a distortion strains the crystal by up to 0.2%, which is averaged out in the structure that is given."]}, "run_times": {"this_property": ["Our DFT code, r²SCAN single point with density of states, with its SCF unconverged (46 atoms, 75 k-points, 320-point k-mesh for the density of states, spin-polarised): 21 min on 16 vCPUs (Intel Xeon).", "Our DFT code, r²SCAN single point with density of states (46 atoms, 75 k-points, 320-point k-mesh for the density of states, spin-polarised): 2.2 h on 32 vCPUs (Intel Xeon).", "Together these used 77 vCPU-hours."]}}